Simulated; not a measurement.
{"molecule": "HCl", "what": "The cross section and rate for the ionisation of hydrogen chloride by electrons, with its polarisability, in the gas", "formula": "HCl", "about": "Each species is calculated as one molecule in vacuum, in its lowest form found. Molecules are chosen to fill series, and some have never been made.", "series": ["The ions of MH, in the gas"], "method": {"structure": "The lowest form found of the neutral, a singlet, from starts that the learned potential OrbMol-v2 proposed. It was relaxed in ωB97X-D3(BJ), in PySCF.", "cross_section": "The binary-encounter-Bethe (BEB) model of Kim and Rudd (Phys. Rev. A 50, 3954), a formula with no fitted constant, on the binding and kinetic energies of Hartree–Fock orbitals from PySCF 2.15.1. Those are in def2-TZVP. The level with the largest share (95%) of the orbital that ωB97X-D3(BJ)'s ion lacks is moved to ωB97M-V's vertical ionisation energy, as is any that lies above that, and the others keep Hartree–Fock's energies, which are often too deep. The rates depend strongly on those levels, so they're rougher than the peak. It's the total over all the ions that a collision gives, but leaves out excitation followed by autoionisation. Orbitals of like energies are listed together. Atoms beyond Ne have that basis uncontracted, and SBKJC core potentials, after Huo and Kim (Chem. Phys. Lett. 319, 576). Ionisation from those cores is left out.", "on_G₀W₀'s_levels": "The same sum, on ωB97X-D3(BJ)'s orbitals in that basis, with their binding energies from PySCF's G₀W₀ (density-fitted, by analytic continuation), and with no level moved. Each estimates a band of the photoelectron spectrum, without spin–orbit coupling, though beyond about 20 eV a real band often breaks up into satellites. Levels that DFT puts deeper than 40 eV only keep DFT's energies, and are marked so. A level's make-up is Löwdin's, in the free atoms' orbitals.", "dipole_and_polarisability": "ωB97M-V without its VV10 term, in PySCF, with all electrons in x2c-TZVPPall and diffuse functions. The polarisability is the electronic part alone, from the dipole in small static fields."}, "checks_against_measurements": ["On 13 measured peak cross sections of main-group molecules (etchants, CO2 and halides of Si, Ga, Ge and Sn), BEB on Hartree–Fock's levels is off by a mean of 1.54 Å² (20.6%), and it misses the limits that were set beforehand (20% in values, 50% in their differences, and 85% of those with the right sign). Its mean signed error is -9.8%, and its largest is 3.71 Å². Its differences between related molecules are 38% off, and 10 of the 11 that are clearly not zero have the right sign. On those 13, BEB on G₀W₀'s levels is off by 22.7%, and misses the limits too. On 7 more (alcohols, oxides of nitrogen and C2H2), which are too few to judge, the two are off by 12.5% and 20.6%, or 16.1% and 19.5% with a rough value for SiMe4.", "The rates, and the cross sections away from the peak, aren't checked.", "On 240 measured photoelectron bands up to 20 eV, of 50 small closed-shell molecules with no metal (matched in order), G₀W₀ is off by a mean of 0.24 eV (1.6%) and at most 1.0 eV, which passes the limit of 3% that was set beforehand. On 58 measured first bands of closed shells, many with heavy atoms, G₀W₀ is off by a mean of 0.15 eV (1.3%) and at most 0.5 eV, which passes the limit of 3% that was set beforehand. Radicals' aren't checked.", "On 16 measured polarisabilities (of hydrides, halides, three metallocenes and OsO4), ωB97M-V is off by a mean of 0.31 Å³ (3.6%), which passes the limit of 6% that was set beforehand, as do its trends. It had no case like this one, so this counts as unchecked."], "vertical_ionisation_energy_eV": {"ωB97M-V": 12.68, "PBE0-D3(BJ)": 12.64, "r²SCAN-D4": 12.66, "B2GP-PLYP-D3(BJ)": 12.62, "CCSD(T)": 12.7}, "Hartree–Fock_orbitals_[binding_eV,kinetic_eV,electrons]": [[12.9, 23.1, 4, "moved to the ionisation energy"], [17.0, 22.3, 2], [30.3, 14.8, 2]], "BEB_cross_section_Å²": {"15 eV": 0.412, "20 eV": 1.33, "30 eV": 2.57, "50 eV": 3.56, "70 eV": 3.73, "100 eV": 3.58, "200 eV": 2.76, "500 eV": 1.58, "1000 eV": 0.943}, "its_peak": {"eV": 70, "Å²": 3.73}, "BEB_rate_coefficient_for_Maxwellian_electrons_m³_per_s": {"kT = 2 eV": {"value": 4.9e-17, "with_the_methods'_highest_and_lowest_ionisation_energies": [4.9e-17, 5.1e-17]}, "kT = 3 eV": {"value": 5.5e-16, "with_the_methods'_highest_and_lowest_ionisation_energies": [5.5e-16, 5.6e-16]}, "kT = 5 eV": {"value": 4.4e-15, "with_the_methods'_highest_and_lowest_ionisation_energies": [4.4e-15, 4.4e-15]}, "kT = 10 eV": {"value": 2.5e-14, "with_the_methods'_highest_and_lowest_ionisation_energies": [2.5e-14, 2.5e-14]}}, "on_G₀W₀'s_levels": {"G₀W₀_levels_[binding_eV,kinetic_eV,electrons,make-up]": [[12.7, 23.3, 4, "100% Cl 3p"], [16.7, 22.4, 2, "65% Cl 3p, 22% H 1s"], [26.2, 14.9, 2, "81% Cl 3s"]], "BEB_cross_section_Å²": {"15 eV": 0.411, "20 eV": 1.34, "30 eV": 2.65, "50 eV": 3.69, "70 eV": 3.86, "100 eV": 3.7, "200 eV": 2.85, "500 eV": 1.62, "1000 eV": 0.97}, "its_peak": {"eV": 70, "Å²": 3.86}, "BEB_rate_coefficient_for_Maxwellian_electrons_m³_per_s": {"kT = 2 eV": 4.9e-17, "kT = 3 eV": 5.6e-16, "kT = 5 eV": 4.4e-15, "kT = 10 eV": 2.6e-14}, "agreement": "Its first level, at 12.68 eV, is within 1% of ωB97M-V's vertical ionisation energy without its spin–orbit shift. Its peak is 4% above that on Hartree–Fock's levels, and its rate at kT = 3 eV is 1% above theirs."}, "in_ωB97M-V": {"dipole_moment_D": 1.09, "mean_polarisability_Å³": 2.62}, "atoms_in_ωB97X-D3(BJ)_Å": "Cl 0.000 0.000 0.000; H -1.269 0.010 0.137", "run_times": ["ωB97X-D3(BJ) relaxations of a neutral species, with its vibrations, and its single points in four functionals and with spin–orbit coupling, and its ions at that structure, its Hartree–Fock orbitals and its dipole in small fields, in PySCF (2 atoms): 17 s on 4 vCPUs (AMD EPYC).", "ωB97X-D3(BJ) single points of a neutral and its cation, with the neutral's Hartree–Fock orbitals and G0W0 levels, in PySCF (2 atoms): 9 s on 4 vCPUs (AMD EPYC)."]}